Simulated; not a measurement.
{"formula": "Sr3Hf2TiO9", "space_group": "P-3m1", "property": "spin–orbit splittings at the band edges", "method": {"name": "r²SCAN with spin–orbit coupling", "program": "dft", "known_error": "In our tests on 11 semiconductors with no atom heavier than tellurium, r²SCAN's split-off energies were typically 5% under the measured ones (in Carrier and Wei, arXiv:cond-mat/0403409), while its gaps are usually too narrow, and its spin splittings have had only one test against measurement (Sakano et al., arXiv:1205.3005)."}, "notes": ["The bands, and so the gap, were made self-consistent with spin–orbit coupling, with no atom moved.", "The crystal has an inversion, which with time reversal keeps every level twofold, so no band's spins are split.", "The remaining notes are on the crystal's structure and ground state.", "In a wide-gap oxide of Ti, V, Nb, Ta, Mo or W, the gap in r²SCAN is typically 0 to 15% below the measured edge of absorption, by our tests."], "values": {"r²SCAN_gap_without_the_coupling_eV": 3.22, "r²SCAN_gap_with_the_coupling_eV": 3.19, "valence_top_at": "A", "conduction_bottom_at": "Γ", "valence_spin_splitting_meV": 0, "valence_spin_splitting_coefficient_α_eV_Å": 0, "conduction_split_off_energy_eV": 0.09, "conduction_spin_splitting_meV": 0, "conduction_spin_splitting_coefficient_α_eV_Å": 0}, "structure": {"cell": {"a": 5.72, "c": 7.015}, "sites": [["Sr", "1a", 0, 0, 0], ["Sr", "2d", "1/3", "2/3", 0.3375], ["Hf", "2d", "1/3", "2/3", 0.8277], ["Ti", "1b", 0, 0, 0.5], ["O", "3e", 0.5, 0, 0], ["O", "6i", 0.162, 0.838, 0.66]], "relaxed_in": "r²SCAN", "starting_structure": "a calculated one from the Alexandria database"}, "ground_state": {"method": "r²SCAN", "program": "dft", "energy_above_hull_meV_per_atom": 31, "magnetic_order": "none"}, "notes_on_the_results": {"notes": ["Without the coupling, the valence edge at A has three levels within 3.4 meV. With it, the second pair of levels there lies 2.3 meV lower than the first, and the third 19 meV lower. The closest fit to one threefold level has a split-off energy of 18 meV. That doesn't count as a value, since unrelated levels can fit so small an energy by chance.", "Without the coupling, the conduction edge at Γ has three levels within 10 meV. With it, the second pair of levels there lies 7.5 meV higher than the first, and the third 94 meV higher. That fits one threefold level which the crystal field has split, with a split-off energy of 90 meV, though the levels' orbitals weren't examined."]}, "run_times": {"this_property": ["r²SCAN+SOC single point with band energies (15 atoms, 4×4×4 k-mesh, with a search for the band edges over many further k-points): 11 s on 16 vCPUs (AMD EPYC)."]}}